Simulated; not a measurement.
{"formula": "LiAlH4", "space_group": "I4_1/a", "property": "lattice thermal conductivity", "of": {"temperature_K": 600}, "method": {"name": "the phonons' Boltzmann equation with three-phonon, four-phonon and isotope scattering, and wave-like tunnelling between branches, on forces from r²SCAN+rVV10", "program": "The DFT code, phono3py 4.13 and FourPhonon 1.3, with our own scripts for the force constants", "known_error": "In our tests near 300 K, some in PBEsol, crystals that were too anharmonic for this method or had imaginary modes came out at 0.3 to 4 times the measured value."}, "notes": ["The crystal is taken as perfectly ordered, and any mixing of its elements on one kind of site, as in a solid solution, would usually lower the conductivity, and greatly if their masses differ widely.", "Wavevectors q are in the reciprocal axes of the conventional cell.", "The remaining notes are on the crystal's structure and ground state.", "The gap in r²SCAN+rVV10 is typically 20 to 30% too narrow, by our tests."], "caution": "Some of these results are doubtful; see the notes after them.", "structure": {"origin_choice": 2, "cell": {"a": 4.545, "c": 10.203}, "sites": [["Li", "4a", 0, 0.25, 0.125], ["Al", "4b", 0, 0.25, 0.625], ["H", "16f", 0.1745, 0.0036, 0.292]], "relaxed_in": "r²SCAN+rVV10", "starting_structure": "a calculated one from the Materials Project"}, "values": {"conductivity_W_per_m_K": null}, "ground_state": {"method": "r²SCAN+rVV10", "program": "dft", "energy_above_hull_meV_per_atom": 35, "magnetic_order": "none"}, "notes_on_the_results": {"notes": ["The conductivity isn't settled, since in displacements as large as thermal motion's at 600 K the cubic forces are 30.3% of the harmonic ones, and we trust force constants of the lattice at rest only up to 30%. The fitted force constants give no imaginary phonon.", "Its phonons' widths are on average 23.9% of their frequencies, counting none as over 100%, where we trust this perturbation theory only up to 8%. Without four-phonon scattering, whose calculated rates are unsure once they are so high, the mean width would be 12.8%. The solution itself came to 1.58 W/(m K), as a mean over directions. That and the figures below may be far off, and count as no values. In our tests, crystals that were too anharmonic mostly came out at 0.4 to 0.9 times their measured conductivities, but CuI at 4 times. The force constants were fitted to the forces in 118 randomly displaced supercells, with Born charges found by perturbation theory with r²SCAN.", "By direction, the solution came to 1.56 W/(m K) in the plane of a and b, and 1.62 along c.", "The heat capacity is 3.44 MJ/(m³ K). In displacements as large as classical thermal motion's, the cubic forces are 30% of the harmonic ones. The strongest bonds set that figure, which says little of a loosely held atom. Over all the modes, most of which carry little heat, the phonons' widths are on average 23.9% of their frequencies, and would be 12.8% without four-phonon scattering. Four-phonon collisions make 35% of the scattering of those that carry the heat.", "Half of the heat is carried by phonons below 131 cm⁻¹, and nine tenths below 687, in a spectrum that reaches 1802 and whose widest gap runs from 1017 to 1636. Half is carried by free paths of over 0.39 nm, in modes that hold 5.0% of the heat capacity. Half is carried by phonons that are faster than 3.5 km/s, and half by those that live longer than 0.18 ps. These medians follow whichever modes still carry the heat, so more scattering can raise them.", "By frequency, in steps of 100 cm⁻¹ from zero, the shares of the heat are 43, 16, 6, 0, 6, 10, 9 and 4%, with 5% above 800. By branch, counted from the lowest at each wavevector, the first 6 carry 15, 18, 17, 1, 4 and 2%, and the other 30 together 43%.", "These are the 8 modes with the largest shares of the heat on this mesh of 810 wavevectors, each with its number of equivalent wavevectors, its frequency, speed and lifetime, and their joint share: branch 3 at q = (1/9, 0, 0), ×4, 60 cm⁻¹, 7.2 km/s, 1.5 ps, 5.5%; branch 3 at q = (1/9, 0, 1/5), ×8, 66 cm⁻¹, 6.4 km/s, 0.88 ps, 4.0%; branch 2 at q = (1/9, 0, 1/5), ×8, 42 cm⁻¹, 4.0 km/s, 1.2 ps, 2.2%; branch 2 at q = (1/9, 0, 0), ×4, 31 cm⁻¹, 3.9 km/s, 1.6 ps, 1.8%; branch 3 at q = (1/9, 1/9, 1/5), ×8, 82 cm⁻¹, 5.7 km/s, 0.51 ps, 1.7%; branch 3 at q = (1/9, 1/9, 0), ×4, 77 cm⁻¹, 6.2 km/s, 0.71 ps, 1.6%; branch 1 at q = (1/9, 0, 0), ×4, 28 cm⁻¹, 3.3 km/s, 2.0 ps, 1.6%; branch 3 at q = (0, 0, 1/5), ×2, 40 cm⁻¹, 5.9 km/s, 1.7 ps, 1.5%. The modes nearest Γ also stand for the longer waves that the mesh misses, so their shares, and those of the lowest frequencies, depend on the mesh. The four-phonon rates are sampled at random, so the lifetime and share of a mode that is scattered mostly that way can be far off.", "It would be 22% higher without four-phonon scattering, the same with one isotope of each element, and the same by relaxation times. Tunnelling between modes gives 65% of it, or 1.0 W/(m K), which is left out of the shares of the heat above. Our own correction for the longest sound waves, which phono3py's mesh samples poorly, gives 3% of the conductivity. In grains of 100 nm, whose walls scatter every phonon, it is 1.57 W/(m K), or 99% as much. That includes 1.0 W/(m K) of tunnelling, which was calculated again with the walls' scattering added to the modes' widths. Of the heat in those grains, tunnelling aside, half is carried below 140 cm⁻¹ and nine tenths below 691, and the lowest three branches carry 49%. With tunnelling, the conductivity within such a grain is 1.54 W/(m K) along a, 1.54 along b and 1.61 along c. Tunnelling isn't calculated again for the mean values without four-phonon scattering and with one isotope of each element, but is held at 1.0 W/(m K).", "By the fitted force constants, the lowest optical mode at Γ is 119 cm⁻¹, moving the atoms mostly along c, with 78% of its kinetic energy on Li and 21% on Al; and the lowest mode of the waves that double the cell, at the zone-boundary point q = (0, 0, 1), is 63 cm⁻¹, moving the atoms mostly perpendicular to c, with 69% of its kinetic energy on Al and 23% on Li. A mode can be low because its atoms are heavy, so these shares needn't show which atom is held most loosely.", "At 600 K its phonons are strongly damped. Heat then also shifts their frequencies, which is left out, and can change the value by a third or more. Hydrogen's zero-point motion is large, and its effect on the force constants is left out. In our test, r²SCAN gave LiH 1.5 times its measured conductivity, and NaH 3 times a pressed pellet's.", "A separate calculation of its harmonic spectrum, by frozen waves, found no imaginary mode at its own wavevectors.", "The remaining notes are on the crystal's structure and ground state.", "The crystal's relaxation began in space group C2/c with 12 atoms in the primitive cell, and ended within 0.03 Å of the higher symmetry of space group I4_1/a.", "The crystal lies 35 meV per atom above another structure of this formula, one from our own calculations in space group P2_1/c."]}, "run_times": {"this_property": ["Drawing of randomly displaced supercells: 2 s on 4 vCPUs (AMD EPYC).", "r²SCAN+rVV10 single point, 114 runs: from 4 s (36 atoms, 18 k-points) to 9 s (60 atoms, 12 k-points) on 16 vCPUs (AMD EPYC), summing to 11 min.", "r²SCAN+rVV10 single point, 8 runs (36 atoms, 16 k-points): 8 to 10 s each on 4 vCPUs (AMD EPYC), summing to 72 s.", "r²SCAN DFPT permittivity and Born charges with their ground state (12 atoms, 75 k-points, further k-points of its own for the field's response): 8 s on 16 vCPUs (AMD EPYC).", "phono3py and FourPhonon, phonon Boltzmann transport with three-phonon scattering and randomly sampled four-phonon processes, after a fit of force constants to given forces (12 atoms, 810 three-phonon q-points): 3.5 min on 16 vCPUs (AMD EPYC).", "Together these used 4.0 vCPU-hours."]}}